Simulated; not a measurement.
{"formula": "Gd", "space_group": "P6_3/mmc", "property": "relaxed structure and ground state", "method": {"name": "LAK", "program": "VASP 6.6.1", "in_general": "The crystal is relaxed with density functional theory in VASP, a plane-wave PAW code, using LAK, a meta-GGA functional, with spin. DFT starts from a learned potential's guess (PET-MAD or PET-OMat) where that lies near the starting structure, and from the starting structure too where the guess goes far. A few collinear magnetic orders are tried wherever a moment survives, and the relaxation keeps the starting symmetry unless such an order lowers it. All this is at 0 K, for perfectly ordered crystals, without zero-point energy, spin–orbit coupling, a Hubbard U or long-range dispersion forces. VASP gives the energies, forces and stresses, and our own optimiser moves the atoms and the cell, with the stress corrected for the finite cutoff."}, "structure": {"cell": {"a": 3.708, "c": 6.008}, "sites": [["Gd", "2c", "1/3", "2/3", 0.25]], "relaxed_in": "LAK", "starting_structure": "a measured one from the Crystallography Open Database", "before_relaxation": {"space_group": "P6_3/mmc", "cell": {"a": 3.636, "c": 5.783}, "sites": [["Gd", "2c", "1/3", "2/3", 0.25]]}}, "values": {"volume_Å3_per_atom": 35.77, "density_g_per_cm3": 7.3, "formation_energy_eV_per_atom": 0.0, "band_gap_eV": 0.0, "magnetic_order": "ferromagnetic", "net_spin_moment_μB_per_formula_unit": 7.93, "largest_atomic_spin_moment_μB": 7.56}, "measured": ["Measured at an unlisted temperature: a = 3.636 Å and c = 5.783 Å (Spedding et al., Acta Crystallographica, 1956; COD 9010991). The relaxed volume is 8.1% larger."], "notes_on_the_results": {"notes": ["Relaxed Gd: space group P6_3/mmc, 2 atoms in the primitive cell, 35.77 Å³ per atom, 7.30 g/cm³", "Neighbours: Gd has 12 Gd (6 at 3.69 and 6 at 3.71 Å) [anticuboctahedron].", "Formation energy: 0.000 eV per atom, from ferromagnetic hcp Gd (space group P6_3/mmc).", "Magnetism: ferromagnetic, with a net moment of 7.93 μB per formula unit (μ₀M = 2.584 T). The moments within atomic spheres, whose radii are about 0.4 of each atom's shortest bond and so grow with it, are Gd 7.56 μB.", "This is the lowest state found from seven collinear starts. On the structure relaxed from parallel spins, rougher runs with fewer k-points give the states these energies in meV per Gd, by the share of Gd–Gd pairs that are opposed: parallel, 0; half at 3.69 Å, none at 3.71 Å and half at 5.23 Å, +10.9; 1/3 at 3.69 Å, 2/3 at 3.71 Å and 2/3 at 5.23 Å, +71; 1/3 at 3.69 Å, 2/3 at 3.71 Å and all at 5.23 Å, +79; all at 3.69 Å, none at 3.71 Å and all at 5.23 Å, +82. With each relaxed and with the full k-points, the best other state lies 7.9 meV per Gd higher. The list leaves out further states, from +116 up.", "Band gap (LAK): none, so it is a metal. The density of states at the Fermi level, averaged over about 0.1 eV, is 0.53 per eV per atom. Its spin polarisation is 17%, in favour of the majority spin."]}, "run_times": {"this_calculation": ["VASP, LAK single point, 8 runs (spin-polarised, light settings): from 54 s (2 atoms, 100 k-points) to 10 min (4 atoms, 350 k-points) on 4 vCPUs (AMD EPYC), summing to 36 min.", "VASP, LAK single point, 2 runs (spin-polarised, light settings): 6.4 min (4 atoms, 400 k-points) and 9.4 min (8 atoms, 252 k-points) on 16 vCPUs (Intel Xeon).", "The learned potential PET-OMat, finite-difference Hessian to precondition DFT's relaxation, 5 runs: from 7 s (2 atoms) to 10 s (4 atoms) on 4 vCPUs (AMD EPYC), summing to 45 s.", "VASP, LAK relaxation, 6 runs (spin-polarised): from 3.1 min (2 atoms, 847 k-points, 3 steps) to 32 min (4 atoms, 980 k-points, 4 steps) on 16 vCPUs, summing to 71 min.", "VASP, LAK single point with band energies (2 atoms, 1,960 k-points, bands at 138 k-points, spin-polarised): 2.5 min on 16 vCPUs (AMD EPYC).", "Together these used 26 vCPU-hours."]}}